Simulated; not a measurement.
{"formula": "NbV2Ga4", "space_group": "I4/mmm", "property": "plasma frequency and Fermi velocity", "method": {"name": "r²SCAN", "program": "The DFT code and BoltzTraP2 26.3.1", "known_error": "In our tests on 28 metals, its plasma frequencies missed the measured ones by 13% in the median and were mostly too high, most of all in the magnets Fe and FeSn, at 1.7 and 2.6 times the measured."}, "notes": ["BoltzTraP2 interpolated the bands from 112 irreducible k-points. The sums over the Fermi surface are at 300 K, without spin–orbit coupling. The plasma frequency is Drude's, unscreened. All electrons are taken to have one mean free path λ, which isn't calculated. Correlations that make electrons heavier are left out.", "These are the figures of the magnetic order that is given, and can change much with that order."], "caution": "The crystal's structure or ground state is in some doubt; see the notes after the results.", "structure": {"cell": {"a": 6.37, "c": 5.167}, "sites": [["Nb", "2a", 0, 0, 0], ["V", "4d", 0, 0.5, 0.25], ["Ga", "8h", 0.3016, 0.3016, 0]], "relaxed_in": "r²SCAN", "starting_structure": "a calculated one from the Alexandria database"}, "values": {"plasma_frequency_eV": 2.37, "rms_fermi_velocity_1e5_m_per_s": 2.78, "resistivity_times_mean_free_path_1e-16_ohm_m2": 27.8, "lowest_plasma_frequency_eV": 1.72, "highest_plasma_frequency_eV": 2.64, "resistivity_times_mean_free_path_along_best_axis_1e-16_ohm_m2": 23.0, "resistivity_times_mean_free_path_along_worst_axis_1e-16_ohm_m2": 48.4}, "ground_state": {"method": "r²SCAN", "program": "dft", "energy_above_hull_meV_per_atom": 0, "magnetic_order": "antiferromagnetic"}, "notes_on_the_results": {"notes": ["The plasma frequency is 2.64 eV in the ab plane and 1.72 along c, with a root mean square of 2.37. On their own k-mesh, these sums have 0.42 states per eV and atom at the Fermi level.", "The resistivity times λ is 23.0 × 10⁻¹⁶ Ω m² in the ab plane and 48.4 along c, with a harmonic mean of 27.8.", "The remaining notes are on the crystal's structure and ground state.", "Only some starts reach its moments, and DFT often gives such a metal moments that the real one lacks, so this one's may not be real."]}, "run_times": {"this_property": ["r²SCAN single point with band energies, 3 runs (14 atoms, 432 k-points, spin-polarised): from 21 s (bands at 48 k-points) to 43 s (bands at 320 k-points) on 16 vCPUs (AMD EPYC), summing to 92 s.", "BoltzTraP2, band interpolation and Boltzmann transport, 2 runs (14 atoms, 14 bands): 6 s (48 irreducible k-points) and 6 s (112 irreducible k-points) on 4 vCPUs (AMD EPYC).", "Together these used 25 vCPU-minutes."]}}